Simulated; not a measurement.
{"material": "amorphous Sr₀.₉Lu₀.₁O₁.₀₅ on 4H-SiC", "family": "amorphous insulators on GaN and silicon carbide", "design": {"channel": "4H-SiC", "host": "Sr", "guest": "Lu", "share": 0.1, "nitrogen": 0}, "what": "one periodic stack of amorphous Sr₀.₉Lu₀.₁O₁.₀₅ and 4H-SiC(0001), with two interfaces", "formula": "Lu4Sr40C120H24O58Si120", "method": "Quenched from the melt with the learned potential PET-MAD, and partly relaxed in r²SCAN with the channel's inner planes held. The barriers use this stack's line-up, HSE06 edges for the channel, and dielectric-dependent PBE0 edges for the vibrating glass. The channel is two mirrored halves, whose backs are capped with hydrogen and face each other across a gap.", "check_against_measurements": {"summary": "Barriers for holes were compared with 18 photoemission values from three groups, mostly of simple oxides on GaN. A change of insulator within one group's values was 0.63 eV off, against 1.03 eV for predicting no change, but among the metal oxides alone it was hardly better than predicting no change. Barriers for electrons failed the same check (1.6 eV off, no better than no change), and oxynitrides, the interface's own dipole and the other properties are unchecked.", "properties": {"barrier for holes": {"bar": "missed, with an error in a change of 0.63 eV, where 0.5 was allowed and predicting no change gives 1.03", "least_change_taken_as_resolved": "0.65 eV"}}, "failed": {"barrier for electrons": "an error in a change of 1.63 eV, against a bar of 0.50 and 1.60 for predicting no change"}}, "known_limit": "Against 12 measured cases on GaN and SiC, ten of this method's conduction edges were within about 0.8 eV, as often high as low. MgO's was about 3 eV too low, and that of an oxide of Al and Ti 1.5 eV too high. So a change in the barrier for electrons between insulators was no better than predicting none.", "caveats": ["By our own rule, a cell is partly crystallised if its cations' strongest Bragg peak is over half a perfect crystal's. Glassy ones have 0.15 to 0.4 of it, and some lie between.", "The hybrid's gaps of these glasses can miss those of real films by about 2 eV either way. Silica's is 9.9 eV against a measured 8.9 (Afanas'ev and Stesmans, 2000), and MgO's barriers on GaN are 2.3 eV for holes and 0.1 for electrons, against a measured 1.2 and 2.8 (Supardan and colleagues, 2019)."], "quench_ps": 13.8, "partly_crystallised": false, "strongest_bragg_peak_of_the_cations": 0.21, "barriers_ev": {"electrons": -1.34, "holes": 2.558}, "r2scan_gap_at_one_k_point_ev": 0.201, "largest_force_left_ev_angstrom": 0.555, "structure_from_learned_potential": {"lattice_angstrom": [[9.228, 5.328, 0.0], [-9.228, 5.328, 0.0], [0.0, 0.0, 51.706]], "sites_fractional": [["Si", 0.9988, 0.5004, 0.532], ["Si", 0.1733, 0.8371, 0.5317], ["Si", 0.0018, 0.9954, 0.5319], ["Si", 0.1675, 0.3346, 0.5311], ["Si", 0.3338, 0.6685, 0.5311], ["Si", 0.3322, 0.1699, 0.5303], ["Si", 0.5029, 0.5051, 0.5301], ["Si", 0.6716, 0.8371, 0.5309], ["Si", 0.5014, 0.0074, 0.5312], ["Si", 0.6665, 0.3355, 0.5208], ["Si", 0.8303, 0.6652, 0.5308], ["Si", 0.8385, 0.1682, 0.5312], ["C", 0.1656, 0.667, 0.5188], ["C", 0.3355, 0.0045, 0.518], ["C", 0.1657, 0.1667, 0.5183], ["C", 0.3345, 0.5014, 0.518], ["C", 0.5022, 0.8389, 0.5189], ["C", 0.499, 0.3353, 0.5171], ["C", 0.668, 0.6691, 0.5175], ["C", 0.8377, 0.0026, 0.5183], ["C", 0.67, 0.1687, 0.5177], ["C", 0.8348, 0.5017, 0.5173], ["C", 0.0016, 0.8301, 0.5187], ["C", 0.0014, 0.336, 0.5185], ["Si", 0.1664, 0.6666, 0.4821], ["Si", 0.3328, 0.9999, 0.4817], ["Si", 0.1656, 0.1661, 0.4819], ["Si", 0.3333, 0.5006, 0.4818], ["Si", 0.5, 0.8341, 0.4821], ["Si", 0.4985, 0.3336, 0.4803], ["Si", 0.6669, 0.6679, 0.4815], ["Si", 0.8348, 0.0006, 0.4819], ["Si", 0.6673, 0.1655, 0.4806], ["Si", 0.8351, 0.5016, 0.4805], ["Si", 0.0003, 0.8331, 0.4821], ["Si", 0.0009, 0.3339, 0.482], ["C", 0.1667, 0.5, 0.4692], ["C", 0.3333, 0.8333, 0.4692], ["C", 0.1667, 1.0, 0.4692], ["C", 0.3333, 0.3333, 0.4692], ["C", 0.5, 0.6667, 0.4692], ["C", 0.5, 0.1667, 0.4692], ["C", 0.6667, 0.5, 0.4692], ["C", 0.8333, 0.8333, 0.4692], ["C", 0.6667, 1.0, 0.4692], ["C", 0.8333, 0.3333, 0.4692], ["C", 0.0, 0.6667, 0.4692], ["C", 0.0, 0.1667, 0.4692], ["Si", 0.1667, 0.5, 0.4326], ["Si", 0.3333, 0.8333, 0.4326], ["Si", 0.1667, 1.0, 0.4326], ["Si", 0.3333, 0.3333, 0.4326], ["Si", 0.5, 0.6667, 0.4326], ["Si", 0.5, 0.1667, 0.4326], ["Si", 0.6667, 0.5, 0.4326], ["Si", 0.8333, 0.8333, 0.4326], ["Si", 0.6667, 1.0, 0.4326], ["Si", 0.8333, 0.3333, 0.4326], ["Si", 0.0, 0.6667, 0.4326], ["Si", 0.0, 0.1667, 0.4326], ["C", 0.1667, 0.6667, 0.4204], ["C", 0.3333, 0.0, 0.4204], ["C", 0.1667, 0.1667, 0.4204], ["C", 0.3333, 0.5, 0.4204], ["C", 0.5, 0.8333, 0.4204], ["C", 0.5, 0.3333, 0.4204], ["C", 0.6667, 0.6667, 0.4204], ["C", 0.8333, 0.0, 0.4204], ["C", 0.6667, 0.1667, 0.4204], ["C", 0.8333, 0.5, 0.4204], ["C", 0.0, 0.8333, 0.4204], ["C", 0.0, 0.3333, 0.4204], ["Si", 0.1667, 0.6667, 0.3839], ["Si", 0.3333, 0.0, 0.3839], ["Si", 0.1667, 0.1667, 0.3839], ["Si", 0.3333, 0.5, 0.3839], ["Si", 0.5, 0.8333, 0.3839], ["Si", 0.5, 0.3333, 0.3839], ["Si", 0.6667, 0.6667, 0.3839], ["Si", 0.8333, 0.0, 0.3839], ["Si", 0.6667, 0.1667, 0.3839], ["Si", 0.8333, 0.5, 0.3839], ["Si", 0.0, 0.8333, 0.3839], ["Si", 0.0, 0.3333, 0.3839], ["C", 1.0, 0.5, 0.3718], ["C", 0.1667, 0.8333, 0.3718], ["C", 0.0, 0.0, 0.3718], ["C", 0.1667, 0.3333, 0.3718], ["C", 0.3333, 0.6667, 0.3718], ["C", 0.3333, 0.1667, 0.3718], ["C", 0.5, 0.5, 0.3718], ["C", 0.6667, 0.8333, 0.3718], ["C", 0.5, 1.0, 0.3718], ["C", 0.6667, 0.3333, 0.3718], ["C", 0.8333, 0.6667, 0.3718], ["C", 0.8333, 0.1667, 0.3718], ["Si", 1.0, 0.5, 0.3352], ["Si", 0.1667, 0.8333, 0.3352], ["Si", 0.0, 0.0, 0.3352], ["Si", 0.1667, 0.3333, 0.3352], ["Si", 0.3333, 0.6667, 0.3352], ["Si", 0.3333, 0.1667, 0.3352], ["Si", 0.5, 0.5, 0.3352], ["Si", 0.6667, 0.8333, 0.3352], ["Si", 0.5, 1.0, 0.3352], ["Si", 0.6667, 0.3333, 0.3352], ["Si", 0.8333, 0.6667, 0.3352], ["Si", 0.8333, 0.1667, 0.3352], ["C", 0.1667, 0.6667, 0.323], ["C", 0.3333, 0.0, 0.323], ["C", 0.1667, 0.1667, 0.323], ["C", 0.3333, 0.5, 0.323], ["C", 0.5, 0.8333, 0.323], ["C", 0.5, 0.3333, 0.323], ["C", 0.6667, 0.6667, 0.323], ["C", 0.8333, 0.0, 0.323], ["C", 0.6667, 0.1667, 0.323], ["C", 0.8333, 0.5, 0.323], ["C", 0.0, 0.8333, 0.323], ["C", 0.0, 0.3333, 0.323], ["H", 0.1667, 0.6667, 0.3023], ["H", 0.3333, 0.0, 0.3023], ["H", 0.1667, 0.1667, 0.3023], ["H", 0.3333, 0.5, 0.3023], ["H", 0.5, 0.8333, 0.3023], ["H", 0.5, 0.3333, 0.3023], ["H", 0.6667, 0.6667, 0.3023], ["H", 0.8333, 0.0, 0.3023], ["H", 0.6667, 0.1667, 0.3023], ["H", 0.8333, 0.5, 0.3023], ["H", 0.0, 0.8333, 0.3023], ["H", 0.0, 0.3333, 0.3023], ["Si", 0.0048, 0.5082, 0.9989], ["Si", 0.1629, 0.8329, 0.9992], ["Si", 0.9986, 0.0033, 0.9984], ["Si", 0.1676, 0.3358, 0.9987], ["Si", 0.3337, 0.667, 0.9992], ["Si", 0.3336, 0.1643, 0.0001], ["Si", 0.5, 0.4932, 0.9996], ["Si", 0.6627, 0.8301, 0.9995], ["Si", 0.4975, 0.9989, 0.997], ["Si", 0.6711, 0.3392, 0.9994], ["Si", 0.8316, 0.6681, 0.0095], ["Si", 0.8316, 0.1692, 0.9982], ["C", 0.1682, 0.6696, 0.0124], ["C", 0.3315, 0.9974, 0.0118], ["C", 0.1657, 0.1672, 0.0116], ["C", 0.3345, 0.4996, 0.0118], ["C", 0.4998, 0.8348, 0.0116], ["C", 0.5008, 0.3303, 0.0127], ["C", 0.6631, 0.6647, 0.0133], ["C", 0.8316, 0.0004, 0.0112], ["C", 0.6651, 0.1676, 0.011], ["C", 0.8367, 0.5031, 0.0133], ["C", 0.9985, 0.8373, 0.0126], ["C", 0.0002, 0.3366, 0.011], ["Si", 0.1677, 0.6672, 0.0483], ["Si", 0.3339, 0.9993, 0.0481], ["Si", 0.1663, 0.1672, 0.0481], ["Si", 0.333, 0.4994, 0.0481], ["Si", 0.4998, 0.8345, 0.048], ["Si", 0.4996, 0.332, 0.0486], ["Si", 0.6647, 0.6663, 0.0498], ["Si", 0.833, 0.0009, 0.0479], ["Si", 0.6655, 0.1659, 0.0477], ["Si", 0.834, 0.4991, 0.0497], ["Si", 0.0012, 0.8356, 0.0495], ["Si", 0.0004, 0.334, 0.0478], ["C", 0.1667, 0.5, 0.0608], ["C", 0.3333, 0.8333, 0.0608], ["C", 0.1667, 1.0, 0.0608], ["C", 0.3333, 0.3333, 0.0608], ["C", 0.5, 0.6667, 0.0608], ["C", 0.5, 0.1667, 0.0608], ["C", 0.6667, 0.5, 0.0608], ["C", 0.8333, 0.8333, 0.0608], ["C", 0.6667, 1.0, 0.0608], ["C", 0.8333, 0.3333, 0.0608], ["C", 0.0, 0.6667, 0.0608], ["C", 0.0, 0.1667, 0.0608], ["Si", 0.1667, 0.5, 0.0974], ["Si", 0.3333, 0.8333, 0.0974], ["Si", 0.1667, 1.0, 0.0974], ["Si", 0.3333, 0.3333, 0.0974], ["Si", 0.5, 0.6667, 0.0974], ["Si", 0.5, 0.1667, 0.0974], ["Si", 0.6667, 0.5, 0.0974], ["Si", 0.8333, 0.8333, 0.0974], ["Si", 0.6667, 1.0, 0.0974], ["Si", 0.8333, 0.3333, 0.0974], ["Si", 0.0, 0.6667, 0.0974], ["Si", 0.0, 0.1667, 0.0974], ["C", 0.1667, 0.6667, 0.1096], ["C", 0.3333, 0.0, 0.1096], ["C", 0.1667, 0.1667, 0.1096], ["C", 0.3333, 0.5, 0.1096], ["C", 0.5, 0.8333, 0.1096], ["C", 0.5, 0.3333, 0.1096], ["C", 0.6667, 0.6667, 0.1096], ["C", 0.8333, 0.0, 0.1096], ["C", 0.6667, 0.1667, 0.1096], ["C", 0.8333, 0.5, 0.1096], ["C", 0.0, 0.8333, 0.1096], ["C", 0.0, 0.3333, 0.1096], ["Si", 0.1667, 0.6667, 0.1461], ["Si", 0.3333, 0.0, 0.1461], ["Si", 0.1667, 0.1667, 0.1461], ["Si", 0.3333, 0.5, 0.1461], ["Si", 0.5, 0.8333, 0.1461], ["Si", 0.5, 0.3333, 0.1461], ["Si", 0.6667, 0.6667, 0.1461], ["Si", 0.8333, 0.0, 0.1461], ["Si", 0.6667, 0.1667, 0.1461], ["Si", 0.8333, 0.5, 0.1461], ["Si", 0.0, 0.8333, 0.1461], ["Si", 0.0, 0.3333, 0.1461], ["C", 1.0, 0.5, 0.1582], ["C", 0.1667, 0.8333, 0.1582], ["C", 0.0, 0.0, 0.1582], ["C", 0.1667, 0.3333, 0.1582], ["C", 0.3333, 0.6667, 0.1582], ["C", 0.3333, 0.1667, 0.1582], ["C", 0.5, 0.5, 0.1582], ["C", 0.6667, 0.8333, 0.1582], ["C", 0.5, 1.0, 0.1582], ["C", 0.6667, 0.3333, 0.1582], ["C", 0.8333, 0.6667, 0.1582], ["C", 0.8333, 0.1667, 0.1582], ["Si", 1.0, 0.5, 0.1948], ["Si", 0.1667, 0.8333, 0.1948], ["Si", 0.0, 0.0, 0.1948], ["Si", 0.1667, 0.3333, 0.1948], ["Si", 0.3333, 0.6667, 0.1948], ["Si", 0.3333, 0.1667, 0.1948], ["Si", 0.5, 0.5, 0.1948], ["Si", 0.6667, 0.8333, 0.1948], ["Si", 0.5, 1.0, 0.1948], ["Si", 0.6667, 0.3333, 0.1948], ["Si", 0.8333, 0.6667, 0.1948], ["Si", 0.8333, 0.1667, 0.1948], ["C", 0.1667, 0.6667, 0.207], ["C", 0.3333, 0.0, 0.207], ["C", 0.1667, 0.1667, 0.207], ["C", 0.3333, 0.5, 0.207], ["C", 0.5, 0.8333, 0.207], ["C", 0.5, 0.3333, 0.207], ["C", 0.6667, 0.6667, 0.207], ["C", 0.8333, 0.0, 0.207], ["C", 0.6667, 0.1667, 0.207], ["C", 0.8333, 0.5, 0.207], ["C", 0.0, 0.8333, 0.207], ["C", 0.0, 0.3333, 0.207], ["H", 0.1667, 0.6667, 0.2277], ["H", 0.3333, 0.0, 0.2277], ["H", 0.1667, 0.1667, 0.2277], ["H", 0.3333, 0.5, 0.2277], ["H", 0.5, 0.8333, 0.2277], ["H", 0.5, 0.3333, 0.2277], ["H", 0.6667, 0.6667, 0.2277], ["H", 0.8333, 0.0, 0.2277], ["H", 0.6667, 0.1667, 0.2277], ["H", 0.8333, 0.5, 0.2277], ["H", 0.0, 0.8333, 0.2277], ["H", 0.0, 0.3333, 0.2277], ["O", 0.1706, 0.9826, 0.6152], ["O", 0.054, 0.7624, 0.9102], ["Sr", 0.0301, 0.5774, 0.8851], ["Sr", 0.3657, 0.5806, 0.6506], ["O", 0.1078, 0.1295, 0.7923], ["Sr", 0.8727, 0.9494, 0.8131], ["O", 0.1678, 0.3337, 0.9668], ["O", 0.3813, 0.3115, 0.9182], ["O", 0.4738, 0.2879, 0.6106], ["O", 0.7764, 0.6076, 0.6315], ["O", 0.5449, 0.0254, 0.7471], ["Sr", 0.8193, 0.2255, 0.724], ["O", 0.4216, 0.5718, 0.6073], ["O", 0.8307, 0.1717, 0.5624], ["Sr", 0.9783, 0.0078, 0.7533], ["O", 0.6995, 0.3711, 0.969], ["O", 0.5132, 0.0388, 0.5624], ["O", 0.7692, 0.2883, 0.629], ["O", 0.6822, 0.838, 0.5617], ["O", 0.5923, 0.8388, 0.8096], ["Sr", 0.2487, 0.8586, 0.647], ["Sr", 0.5622, 0.7368, 0.8512], ["O", 0.0026, 0.5274, 0.9682], ["Sr", 0.005, 0.3737, 0.6541], ["Sr", 0.9859, 0.3624, 0.9377], ["Sr", 0.5339, 0.2153, 0.9414], ["O", 0.8098, 0.402, 0.9044], ["O", 0.725, 0.7137, 0.9149], ["Sr", 0.5681, 0.8491, 0.7101], ["O", 0.8111, 0.9234, 0.8583], ["Sr", 0.2609, 0.194, 0.6447], ["O", 0.3333, 0.1603, 0.9688], ["O", 0.8269, 0.0319, 0.7044], ["O", 0.4885, 0.9976, 0.9656], ["O", 0.8162, 0.6399, 0.5615], ["Sr", 0.876, 0.6176, 0.756], ["Sr", 0.5517, 0.669, 0.7765], ["Sr", 0.0685, 0.3298, 0.7985], ["O", 0.1674, 0.334, 0.5626], ["Sr", 0.2405, 0.3731, 0.8876], ["Sr", 0.469, 0.6077, 0.9397], ["O", 0.2026, 0.5508, 0.9092], ["Sr", 0.6178, 0.4721, 0.8947], ["Lu", 0.6435, 0.3841, 0.6387], ["O", 0.7968, 0.6357, 0.7165], ["O", 0.1446, 0.9735, 0.6768], ["Sr", 0.5124, 0.8429, 0.5892], ["Sr", 0.3909, 0.0908, 0.6988], ["Sr", 0.2858, 0.9248, 0.7555], ["Sr", 0.8732, 0.1737, 0.8587], ["Sr", 0.0855, 0.1373, 0.6996], ["Sr", 0.7992, 0.978, 0.9406], ["Sr", 0.6653, 0.6656, 0.5937], ["Sr", 0.8092, 0.8146, 0.6571], ["Sr", 0.3243, 0.3072, 0.8289], ["O", 0.0012, 0.0039, 0.9668], ["Sr", 0.1836, 0.5087, 0.7193], ["O", 0.9536, 0.4297, 0.6969], ["Sr", 0.0015, 0.7733, 0.5909], ["O", 0.5096, 0.3037, 0.6718], ["Sr", 0.9431, 0.8931, 0.893], ["O", 0.5171, 0.4882, 0.9693], ["O", 0.4717, 0.4874, 0.8618], ["O", 0.1155, 0.704, 0.7383], ["O", 0.5805, 0.7039, 0.6761], ["O", 0.053, 0.2807, 0.745], ["Sr", 0.8811, 0.6495, 0.9467], ["O", 0.6554, 0.8039, 0.9689], ["Lu", 0.3431, 0.3643, 0.5883], ["O", 0.446, 0.9745, 0.6178], ["O", 0.1566, 0.6101, 0.6387], ["O", 0.429, 0.5703, 0.7354], ["O", 0.3312, 0.6647, 0.9683], ["O", 0.1139, 0.3117, 0.8467], ["O", 0.343, 0.1907, 0.5614], ["O", 0.0057, 0.9791, 0.5627], ["O", 0.7488, 0.9195, 0.6224], ["O", 0.4455, 0.9245, 0.6803], ["Sr", 0.7311, 0.3008, 0.5812], ["O", 0.3304, 0.6684, 0.5619], ["Sr", 0.6379, 0.0342, 0.6466], ["Sr", 0.9495, 0.0994, 0.5937], ["O", 0.8309, 0.1681, 0.8132], ["O", 0.2176, 0.3676, 0.6799], ["O", 0.8314, 0.1693, 0.967], ["Sr", 0.2939, 0.3159, 0.7575], ["Lu", 0.1917, 0.1863, 0.9437], ["Lu", 0.3468, 0.0451, 0.5896], ["O", 0.1985, 0.8547, 0.5631], ["O", 0.976, 0.4931, 0.5632], ["O", 0.0281, 0.1438, 0.9133], ["O", 0.3601, 0.4565, 0.7955], ["Sr", 0.2598, 0.7824, 0.9384], ["O", 0.2278, 0.0885, 0.735], ["Sr", 0.0036, 0.6784, 0.6955], ["O", 0.8283, 0.7864, 0.7766], ["Sr", 0.5532, 0.5118, 0.7011], ["Sr", 0.1608, 0.5184, 0.5933], ["Sr", 0.6073, 0.0485, 0.7944], ["O", 0.1552, 0.3007, 0.6177], ["O", 0.5067, 0.4944, 0.5609], ["O", 0.1325, 0.8265, 0.9689]]}, "structure_after_r2scan": {"lattice_angstrom": [[9.228, 5.328, 0.0], [-9.228, 5.328, 0.0], [0.0, 0.0, 51.706]], "sites_fractional": [["Si", 0.9974, 0.499, 0.5311], ["Si", 0.172, 0.8357, 0.5316], ["Si", 0.0003, 0.9957, 0.5315], ["Si", 0.1655, 0.3335, 0.5306], ["Si", 0.3326, 0.6673, 0.5309], ["Si", 0.3299, 0.1671, 0.5301], ["Si", 0.5008, 0.5031, 0.5298], ["Si", 0.6705, 0.8353, 0.5311], ["Si", 0.4998, 0.0059, 0.5312], ["Si", 0.6649, 0.3344, 0.5206], ["Si", 0.8268, 0.6618, 0.5307], ["Si", 0.8368, 0.1675, 0.5306], ["C", 0.165, 0.6664, 0.5187], ["C", 0.3341, 0.0028, 0.5181], ["C", 0.1646, 0.166, 0.5182], ["C", 0.333, 0.5003, 0.5181], ["C", 0.5015, 0.8375, 0.5193], ["C", 0.4973, 0.3336, 0.5172], ["C", 0.666, 0.6676, 0.5176], ["C", 0.8358, 0.0013, 0.5184], ["C", 0.668, 0.1674, 0.5178], ["C", 0.8333, 0.5004, 0.517], ["C", 0.9997, 0.8289, 0.5191], ["C", 0.0002, 0.3348, 0.5182], ["Si", 0.1663, 0.6664, 0.4821], ["Si", 0.3326, 0.9995, 0.4817], ["Si", 0.1654, 0.1658, 0.4818], ["Si", 0.3332, 0.5005, 0.4817], ["Si", 0.4998, 0.8339, 0.4823], ["Si", 0.4983, 0.3333, 0.4802], ["Si", 0.6665, 0.6677, 0.4815], ["Si", 0.8345, 0.0003, 0.4819], ["Si", 0.6669, 0.1655, 0.4805], ["Si", 0.8347, 0.5013, 0.4803], ["Si", 0.9998, 0.8326, 0.4822], ["Si", 0.0009, 0.3336, 0.4817], ["C", 0.1667, 0.5, 0.4692], ["C", 0.3333, 0.8333, 0.4692], ["C", 0.1667, 1.0, 0.4692], ["C", 0.3333, 0.3333, 0.4692], ["C", 0.5, 0.6667, 0.4692], ["C", 0.5, 0.1667, 0.4692], ["C", 0.6667, 0.5, 0.4692], ["C", 0.8333, 0.8333, 0.4692], ["C", 0.6667, 1.0, 0.4692], ["C", 0.8333, 0.3333, 0.4692], ["C", 0.0, 0.6667, 0.4692], ["C", 0.0, 0.1667, 0.4692], ["Si", 0.1667, 0.5, 0.4326], ["Si", 0.3333, 0.8333, 0.4326], ["Si", 0.1667, 1.0, 0.4326], ["Si", 0.3333, 0.3333, 0.4326], ["Si", 0.5, 0.6667, 0.4326], ["Si", 0.5, 0.1667, 0.4326], ["Si", 0.6667, 0.5, 0.4326], ["Si", 0.8333, 0.8333, 0.4326], ["Si", 0.6667, 1.0, 0.4326], ["Si", 0.8333, 0.3333, 0.4326], ["Si", 0.0, 0.6667, 0.4326], ["Si", 0.0, 0.1667, 0.4326], ["C", 0.1667, 0.6667, 0.4204], ["C", 0.3333, 0.0, 0.4204], ["C", 0.1667, 0.1667, 0.4204], ["C", 0.3333, 0.5, 0.4204], ["C", 0.5, 0.8333, 0.4204], ["C", 0.5, 0.3333, 0.4204], ["C", 0.6667, 0.6667, 0.4204], ["C", 0.8333, 0.0, 0.4204], ["C", 0.6667, 0.1667, 0.4204], ["C", 0.8333, 0.5, 0.4204], ["C", 0.0, 0.8333, 0.4204], ["C", 0.0, 0.3333, 0.4204], ["Si", 0.1667, 0.6667, 0.3839], ["Si", 0.3333, 0.0, 0.3839], ["Si", 0.1667, 0.1667, 0.3839], ["Si", 0.3333, 0.5, 0.3839], ["Si", 0.5, 0.8333, 0.3839], ["Si", 0.5, 0.3333, 0.3839], ["Si", 0.6667, 0.6667, 0.3839], ["Si", 0.8333, 0.0, 0.3839], ["Si", 0.6667, 0.1667, 0.3839], ["Si", 0.8333, 0.5, 0.3839], ["Si", 0.0, 0.8333, 0.3839], ["Si", 0.0, 0.3333, 0.3839], ["C", 1.0, 0.5, 0.3718], ["C", 0.1667, 0.8333, 0.3718], ["C", 0.0, 0.0, 0.3718], ["C", 0.1667, 0.3333, 0.3718], ["C", 0.3333, 0.6667, 0.3718], ["C", 0.3333, 0.1667, 0.3718], ["C", 0.5, 0.5, 0.3718], ["C", 0.6667, 0.8333, 0.3718], ["C", 0.5, 1.0, 0.3718], ["C", 0.6667, 0.3333, 0.3718], ["C", 0.8333, 0.6667, 0.3718], ["C", 0.8333, 0.1667, 0.3718], ["Si", 1.0, 0.5, 0.3352], ["Si", 0.1667, 0.8333, 0.3352], ["Si", 0.0, 0.0, 0.3352], ["Si", 0.1667, 0.3333, 0.3352], ["Si", 0.3333, 0.6667, 0.3352], ["Si", 0.3333, 0.1667, 0.3352], ["Si", 0.5, 0.5, 0.3352], ["Si", 0.6667, 0.8333, 0.3352], ["Si", 0.5, 1.0, 0.3352], ["Si", 0.6667, 0.3333, 0.3352], ["Si", 0.8333, 0.6667, 0.3352], ["Si", 0.8333, 0.1667, 0.3352], ["C", 0.1667, 0.6667, 0.323], ["C", 0.3333, 0.0, 0.323], ["C", 0.1667, 0.1667, 0.323], ["C", 0.3333, 0.5, 0.323], ["C", 0.5, 0.8333, 0.323], ["C", 0.5, 0.3333, 0.323], ["C", 0.6667, 0.6667, 0.323], ["C", 0.8333, 0.0, 0.323], ["C", 0.6667, 0.1667, 0.323], ["C", 0.8333, 0.5, 0.323], ["C", 0.0, 0.8333, 0.323], ["C", 0.0, 0.3333, 0.323], ["H", 0.1667, 0.6667, 0.3023], ["H", 0.3333, 0.0, 0.3023], ["H", 0.1667, 0.1667, 0.3023], ["H", 0.3333, 0.5, 0.3023], ["H", 0.5, 0.8333, 0.3023], ["H", 0.5, 0.3333, 0.3023], ["H", 0.6667, 0.6667, 0.3023], ["H", 0.8333, 0.0, 0.3023], ["H", 0.6667, 0.1667, 0.3023], ["H", 0.8333, 0.5, 0.3023], ["H", 0.0, 0.8333, 0.3023], ["H", 0.0, 0.3333, 0.3023], ["Si", 0.006, 0.5074, 0.9992], ["Si", 0.1637, 0.8326, 0.9998], ["Si", 0.9984, 0.0016, 0.9986], ["Si", 0.1685, 0.3351, 0.9989], ["Si", 0.3343, 0.6657, 0.9995], ["Si", 0.335, 0.1635, 0.0006], ["Si", 0.4999, 0.4927, 0.9996], ["Si", 0.6641, 0.8285, 0.9994], ["Si", 0.4972, 0.9955, 0.9975], ["Si", 0.6714, 0.3395, 0.9991], ["Si", 0.831, 0.6671, 0.0101], ["Si", 0.8316, 0.1693, 0.9984], ["C", 0.1691, 0.6692, 0.0123], ["C", 0.3322, 0.9964, 0.0119], ["C", 0.1664, 0.1663, 0.0114], ["C", 0.3345, 0.4987, 0.0117], ["C", 0.5009, 0.833, 0.0116], ["C", 0.5015, 0.3304, 0.0125], ["C", 0.6629, 0.6637, 0.0132], ["C", 0.8318, 0.0002, 0.0109], ["C", 0.6649, 0.1671, 0.0107], ["C", 0.8371, 0.5023, 0.013], ["C", 0.9985, 0.8361, 0.0126], ["C", 0.0007, 0.3359, 0.0108], ["Si", 0.1679, 0.6671, 0.0484], ["Si", 0.3341, 0.9989, 0.0483], ["Si", 0.1662, 0.167, 0.0482], ["Si", 0.333, 0.499, 0.0482], ["Si", 0.5002, 0.8341, 0.0481], ["Si", 0.4997, 0.3319, 0.0486], ["Si", 0.6645, 0.666, 0.0498], ["Si", 0.8329, 0.0007, 0.0479], ["Si", 0.6652, 0.1658, 0.0477], ["Si", 0.8339, 0.499, 0.0498], ["Si", 0.0009, 0.8351, 0.0497], ["Si", 0.0007, 0.334, 0.0479], ["C", 0.1667, 0.5, 0.0608], ["C", 0.3333, 0.8333, 0.0608], ["C", 0.1667, 1.0, 0.0608], ["C", 0.3333, 0.3333, 0.0608], ["C", 0.5, 0.6667, 0.0608], ["C", 0.5, 0.1667, 0.0608], ["C", 0.6667, 0.5, 0.0608], ["C", 0.8333, 0.8333, 0.0608], ["C", 0.6667, 1.0, 0.0608], ["C", 0.8333, 0.3333, 0.0608], ["C", 0.0, 0.6667, 0.0608], ["C", 0.0, 0.1667, 0.0608], ["Si", 0.1667, 0.5, 0.0974], ["Si", 0.3333, 0.8333, 0.0974], ["Si", 0.1667, 1.0, 0.0974], ["Si", 0.3333, 0.3333, 0.0974], ["Si", 0.5, 0.6667, 0.0974], ["Si", 0.5, 0.1667, 0.0974], ["Si", 0.6667, 0.5, 0.0974], ["Si", 0.8333, 0.8333, 0.0974], ["Si", 0.6667, 1.0, 0.0974], ["Si", 0.8333, 0.3333, 0.0974], ["Si", 0.0, 0.6667, 0.0974], ["Si", 0.0, 0.1667, 0.0974], ["C", 0.1667, 0.6667, 0.1096], ["C", 0.3333, 0.0, 0.1096], ["C", 0.1667, 0.1667, 0.1096], ["C", 0.3333, 0.5, 0.1096], ["C", 0.5, 0.8333, 0.1096], ["C", 0.5, 0.3333, 0.1096], ["C", 0.6667, 0.6667, 0.1096], ["C", 0.8333, 0.0, 0.1096], ["C", 0.6667, 0.1667, 0.1096], ["C", 0.8333, 0.5, 0.1096], ["C", 0.0, 0.8333, 0.1096], ["C", 0.0, 0.3333, 0.1096], ["Si", 0.1667, 0.6667, 0.1461], ["Si", 0.3333, 0.0, 0.1461], ["Si", 0.1667, 0.1667, 0.1461], ["Si", 0.3333, 0.5, 0.1461], ["Si", 0.5, 0.8333, 0.1461], ["Si", 0.5, 0.3333, 0.1461], ["Si", 0.6667, 0.6667, 0.1461], ["Si", 0.8333, 0.0, 0.1461], ["Si", 0.6667, 0.1667, 0.1461], ["Si", 0.8333, 0.5, 0.1461], ["Si", 0.0, 0.8333, 0.1461], ["Si", 0.0, 0.3333, 0.1461], ["C", 1.0, 0.5, 0.1582], ["C", 0.1667, 0.8333, 0.1582], ["C", 0.0, 0.0, 0.1582], ["C", 0.1667, 0.3333, 0.1582], ["C", 0.3333, 0.6667, 0.1582], ["C", 0.3333, 0.1667, 0.1582], ["C", 0.5, 0.5, 0.1582], ["C", 0.6667, 0.8333, 0.1582], ["C", 0.5, 1.0, 0.1582], ["C", 0.6667, 0.3333, 0.1582], ["C", 0.8333, 0.6667, 0.1582], ["C", 0.8333, 0.1667, 0.1582], ["Si", 1.0, 0.5, 0.1948], ["Si", 0.1667, 0.8333, 0.1948], ["Si", 0.0, 0.0, 0.1948], ["Si", 0.1667, 0.3333, 0.1948], ["Si", 0.3333, 0.6667, 0.1948], ["Si", 0.3333, 0.1667, 0.1948], ["Si", 0.5, 0.5, 0.1948], ["Si", 0.6667, 0.8333, 0.1948], ["Si", 0.5, 1.0, 0.1948], ["Si", 0.6667, 0.3333, 0.1948], ["Si", 0.8333, 0.6667, 0.1948], ["Si", 0.8333, 0.1667, 0.1948], ["C", 0.1667, 0.6667, 0.207], ["C", 0.3333, 0.0, 0.207], ["C", 0.1667, 0.1667, 0.207], ["C", 0.3333, 0.5, 0.207], ["C", 0.5, 0.8333, 0.207], ["C", 0.5, 0.3333, 0.207], ["C", 0.6667, 0.6667, 0.207], ["C", 0.8333, 0.0, 0.207], ["C", 0.6667, 0.1667, 0.207], ["C", 0.8333, 0.5, 0.207], ["C", 0.0, 0.8333, 0.207], ["C", 0.0, 0.3333, 0.207], ["H", 0.1667, 0.6667, 0.2277], ["H", 0.3333, 0.0, 0.2277], ["H", 0.1667, 0.1667, 0.2277], ["H", 0.3333, 0.5, 0.2277], ["H", 0.5, 0.8333, 0.2277], ["H", 0.5, 0.3333, 0.2277], ["H", 0.6667, 0.6667, 0.2277], ["H", 0.8333, 0.0, 0.2277], ["H", 0.6667, 0.1667, 0.2277], ["H", 0.8333, 0.5, 0.2277], ["H", 0.0, 0.8333, 0.2277], ["H", 0.0, 0.3333, 0.2277], ["O", 0.1677, 0.9769, 0.6159], ["O", 0.0241, 0.7217, 0.9103], ["Sr", 0.0473, 0.5577, 0.8828], ["Sr", 0.3246, 0.5509, 0.6486], ["O", 0.1012, 0.1477, 0.8007], ["Sr", 0.8465, 0.951, 0.8162], ["O", 0.1688, 0.3312, 0.9668], ["O", 0.3816, 0.2867, 0.9172], ["O", 0.4603, 0.2729, 0.6095], ["O", 0.763, 0.593, 0.634], ["O", 0.5445, 0.9652, 0.7559], ["Sr", 0.7876, 0.1825, 0.7239], ["O", 0.4095, 0.5619, 0.6069], ["O", 0.8269, 0.1723, 0.5618], ["Sr", 0.0189, 0.025, 0.7622], ["O", 0.6999, 0.3719, 0.9684], ["O", 0.5115, 0.0369, 0.5628], ["O", 0.7514, 0.2658, 0.6289], ["O", 0.6822, 0.8351, 0.5621], ["O", 0.5782, 0.8317, 0.8178], ["Sr", 0.2369, 0.8564, 0.65], ["Sr", 0.5815, 0.731, 0.8622], ["O", 0.0055, 0.5277, 0.968], ["Sr", 0.9735, 0.3334, 0.6539], ["Sr", 0.995, 0.3628, 0.9383], ["Sr", 0.5305, 0.1987, 0.943], ["O", 0.8243, 0.3493, 0.8947], ["O", 0.6888, 0.7024, 0.9068], ["Sr", 0.5559, 0.8305, 0.7103], ["O", 0.8279, 0.9333, 0.8609], ["Sr", 0.2405, 0.1855, 0.6433], ["O", 0.3359, 0.1569, 0.9692], ["O", 0.7933, 0.0286, 0.6913], ["O", 0.4869, 0.9872, 0.9658], ["O", 0.8082, 0.6316, 0.5616], ["Sr", 0.8482, 0.6403, 0.7465], ["Sr", 0.531, 0.7034, 0.7768], ["Sr", 0.0448, 0.3393, 0.8025], ["O", 0.1631, 0.3334, 0.5623], ["Sr", 0.2452, 0.3632, 0.8893], ["Sr", 0.471, 0.6105, 0.9398], ["O", 0.2236, 0.5524, 0.91], ["Sr", 0.62, 0.4504, 0.8945], ["Lu", 0.6287, 0.3674, 0.6373], ["O", 0.7697, 0.6484, 0.7059], ["O", 0.1375, 0.9864, 0.6763], ["Sr", 0.5109, 0.8412, 0.5888], ["Sr", 0.3664, 0.1138, 0.6976], ["Sr", 0.2941, 0.8905, 0.7424], ["Sr", 0.8716, 0.1867, 0.8648], ["Sr", 0.0468, 0.1129, 0.7006], ["Sr", 0.7995, 0.987, 0.9415], ["Sr", 0.6573, 0.6578, 0.5941], ["Sr", 0.7843, 0.8013, 0.659], ["Sr", 0.308, 0.3408, 0.8282], ["O", 0.9997, 0.0006, 0.9666], ["Sr", 0.1481, 0.4876, 0.7164], ["O", 0.9058, 0.3846, 0.6977], ["Sr", 0.997, 0.7869, 0.5886], ["O", 0.4922, 0.3073, 0.6692], ["Sr", 0.9387, 0.8827, 0.8953], ["O", 0.5159, 0.4876, 0.969], ["O", 0.477, 0.4709, 0.8622], ["O", 0.0774, 0.6751, 0.7327], ["O", 0.5383, 0.7024, 0.6723], ["O", 0.0308, 0.2459, 0.7424], ["Sr", 0.8852, 0.6511, 0.9517], ["O", 0.6617, 0.8027, 0.9684], ["Lu", 0.3372, 0.3571, 0.5867], ["O", 0.4282, 0.9496, 0.6202], ["O", 0.1202, 0.5947, 0.6502], ["O", 0.4117, 0.5738, 0.7333], ["O", 0.3312, 0.6609, 0.9685], ["O", 0.1102, 0.3648, 0.8495], ["O", 0.3378, 0.1833, 0.5615], ["O", 0.0038, 0.9831, 0.5626], ["O", 0.7405, 0.9107, 0.6221], ["O", 0.4183, 0.9296, 0.6917], ["Sr", 0.7292, 0.3031, 0.5796], ["O", 0.3282, 0.6662, 0.5618], ["Sr", 0.6265, 0.0104, 0.6494], ["Sr", 0.9335, 0.094, 0.5929], ["O", 0.8114, 0.1683, 0.8171], ["O", 0.2007, 0.3445, 0.6822], ["O", 0.832, 0.1739, 0.9669], ["Sr", 0.2889, 0.3395, 0.7555], ["Lu", 0.1912, 0.179, 0.945], ["Lu", 0.3468, 0.04, 0.5904], ["O", 0.1965, 0.8527, 0.5632], ["O", 0.9729, 0.4908, 0.5623], ["O", 0.0315, 0.1429, 0.9136], ["O", 0.3295, 0.4762, 0.7925], ["Sr", 0.2507, 0.7682, 0.9397], ["O", 0.2466, 0.0938, 0.7398], ["Sr", 0.9536, 0.6174, 0.6856], ["O", 0.8085, 0.7981, 0.7739], ["Sr", 0.5159, 0.5062, 0.6962], ["Sr", 0.1526, 0.5149, 0.5911], ["Sr", 0.5812, 0.0326, 0.8013], ["O", 0.1342, 0.3022, 0.6193], ["O", 0.5017, 0.4905, 0.561], ["O", 0.1316, 0.8267, 0.9692]]}, "definitions": "The barrier for holes is the channel's valence edge less the insulator's, and that for electrons is the insulator's conduction edge less the channel's. By our own rule, the glass's valence edge passes over one filled level for every 20 anions, which in oxides usually puts it 0.2 to 0.7 eV under the highest, and with nitrogen can put it further. Its conduction edge passes over up to as many empty levels that are spread over fewer than ten atoms.", "run_times": ["r²SCAN and HSE06 on the channel's crystal (8 atoms): 8 s on 16 vCPUs (Intel Xeon).", "melt, quench and vibrations of the glass with PET-MAD, 6 runs (90 atoms): 527 to 1,215 s each on 4 vCPUs (Intel Xeon).", "r²SCAN relaxation of the glass in the DFT code, 6 runs (90 atoms): 305 to 1,094 s each on 16 vCPUs (Intel Xeon).", "levels of the glass in the DFT code, once with HSE06 and twice with dielectric-dependent PBE0, 6 runs (90 atoms): 444 to 927 s each on 16 vCPUs (Intel Xeon).", "melt and quench of the insulator on the channel with PET-MAD, 10 runs (270 atoms): 503 to 1,944 s each on 16 vCPUs (AMD EPYC, Intel Xeon).", "r²SCAN relaxation of the stack in the DFT code, 10 runs (366 atoms): 303 to 903 s each on 16 vCPUs (Intel Xeon)."]}